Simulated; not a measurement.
{"formula": "Mn2Si4O11", "space_group": "P-1", "property": "Bader charges", "method": {"name": "r²SCAN+U (U = 1.7 eV on Mn), with Bader's analysis of the density", "program": "our DFT code", "known_error": "In our tests on over 100 crystals, our DFT code's and VASP's mean charges of an element differed by 0.01 e in the median, and by about 0.3 e at most, in perchlorates, where our DFT code's match a calculation with all the electrons."}, "notes": ["Sites are numbered by element in the order of the structure's list, and are given only where an element's atoms differ by 0.05 e or more.", "A Bader charge is not an oxidation state: in a salt it's usually smaller, and in an alloy it also counts how the atoms share the space.", "Our own script averages the atoms' charges, and gives any maximum of the density on a bond between two like atoms of a non-metal or metalloid to those atoms.", "The remaining notes are on the crystal's structure and ground state.", "In our tests on oxides, the gap in r²SCAN with a U missed measured ones by 0.5 eV on average, and was about as often too wide as too narrow.", "r²SCAN+U can choose the wrong magnetic order, or give one to a crystal that really has none."], "structure": {"cell": {"a": 7.099, "b": 7.491, "c": 8.339, "alpha": 97.35, "beta": 104.09, "gamma": 110.37}, "sites": [["Mn", "2i", 0.1339, 0.3731, 0.1092], ["Mn", "2i", 0.3542, 0.6256, 0.8913], ["Si", "2i", 0.0584, 0.7991, 0.2879], ["Si", "2i", 0.2189, 0.0176, 0.8897], ["Si", "2i", 0.2283, 0.3778, 0.521], ["Si", "2i", 0.4867, 0.7956, 0.294], ["O", "2i", 0.0018, 0.9697, 0.2116], ["O", "2i", 0.0095, 0.233, 0.5455], ["O", "2i", 0.0795, 0.4016, 0.8695], ["O", "2i", 0.1556, 0.8047, 0.9365], ["O", "2i", 0.1915, 0.4252, 0.3378], ["O", "2i", 0.3067, 0.8561, 0.3363], ["O", "2i", 0.3224, 0.5776, 0.6671], ["O", "2i", 0.3459, 0.2105, 0.0479], ["O", "2i", 0.3675, 0.0256, 0.7687], ["O", "2i", 0.3815, 0.257, 0.5479], ["O", "2i", 0.3849, 0.6057, 0.1281]], "relaxed_in": "r²SCAN+U (U = 1.7 eV on Mn)", "starting_structure": "a calculated one from the Materials Project"}, "values": {"mean_charges_e": {"Mn": 1.88, "Si": 3.34, "O": -1.56}, "charges_of_unlike_sites_e": {"O1": -1.68, "O2": -1.68, "O3": -1.47, "O4": -1.49, "O5": -1.45, "O6": -1.67, "O7": -1.4, "O8": -1.49, "O9": -1.68, "O10": -1.68, "O11": -1.45}, "mean_basin_volumes_Å3": {"Mn": 8.9, "Si": 2.7, "O": 15.2}}, "ground_state": {"method": "r²SCAN+U", "program": "our DFT code", "energy_above_hull_meV_per_atom": 80, "magnetic_order": "ferrimagnetic"}, "notes_on_the_results": {"notes": ["The remaining notes are on the crystal's structure and ground state.", "Its opposed Mn moments are equal, as in an antiferromagnet, and it counts as ferrimagnetic only because no symmetry relates their sites."]}, "run_times": {"this_property": ["Our DFT code, r²SCAN+U single point with Bader charges (34 atoms, 96 k-points, spin-polarised): 71 s on 16 vCPUs (AMD EPYC)."]}}